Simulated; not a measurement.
{"series": "on bare W(110): SiL₄ dissociates at its bond to L", "what_changes": "the ligand L", "about": "These values are gathered from the members' own records, and the series may have further members that aren't given here. A pair of members is compared in the methods that have both. The methods disagree on it if two put it in opposite orders, each by more than any stated margin, and it's otherwise too close to tell if one is within that margin. Signs are counted likewise. A percentage is null where the mean size is within the margin. Agreement between methods doesn't show that they're right.", "quantities": [{"quantity": "the largest rise on the whole way from the reactants to the products, any desorption included, in eV", "methods_and_checks": ["Plane-wave PAW DFT on slabs in the DFT code, with no zero-point terms. A learned potential proposed the structures, r²SCAN+rVV10 converged them, and any other method is a single point on those. This sort of step missed our check against measurements. Against 10 barriers from the gas to the dissociation of H₂, CH₄ and NH₃ on elemental metals, derived from experiments, r²SCAN+rVV10 was off by 0.34 eV on average (55% of their mean size), and too low in 9. Of 24 differences over 0.3 eV between those cases, r²SCAN+rVV10 had the right sign in 24, and was off by 0.26 eV (35%) on average. Most of the references are for a rigid face, where ours relaxes. That of H₂ on Ru is on the way in from the gas, where ours is a later saddle. No precursor was checked. RPBE has no dispersion term, so can put a state that dispersion binds, as it does a large adsorbed molecule, far too high. The methods' agreement is therefore also counted without it."], "members": [{"member": "Cl", "note": "No saddle was found. Its own record lists a doubt.", "r²SCAN+rVV10": 0.0}, {"member": "H", "r²SCAN+rVV10": 0.02, "rev-vdW-DF2": 0.02, "RPBE": 0.03}]}, {"quantity": "the adsorption energy, in eV", "methods_and_checks": ["Plane-wave PAW DFT on slabs in the DFT code, with no zero-point terms. A learned potential proposed the structures, r²SCAN+rVV10 converged them, and any other method is a single point on those. This sort of step missed our check against measurements. Against 10 barriers from the gas to the dissociation of H₂, CH₄ and NH₃ on elemental metals, derived from experiments, r²SCAN+rVV10 was off by 0.34 eV on average (55% of their mean size), and too low in 9. Of 24 differences over 0.3 eV between those cases, r²SCAN+rVV10 had the right sign in 24, and was off by 0.26 eV (35%) on average. Most of the references are for a rigid face, where ours relaxes. That of H₂ on Ru is on the way in from the gas, where ours is a later saddle. No precursor was checked. RPBE has no dispersion term, so can put a state that dispersion binds, as it does a large adsorbed molecule, far too high. The methods' agreement is therefore also counted without it."], "members": [{"member": "Cl", "note": "Its own record lists a doubt.", "r²SCAN+rVV10": -0.73, "rev-vdW-DF2": -0.56, "RPBE": 0.65}, {"member": "H", "r²SCAN+rVV10": -3.14, "rev-vdW-DF2": -2.65, "RPBE": -2.06}], "agreement": {"margin": 0.03, "all methods but RPBE": {"on_each_member's_sign": {"agree": 2, "disagree": 0}, "on_each_pair's_order": {"agree": 1, "disagree": 0}}, "all methods": {"on_each_member's_sign": {"agree": 1, "disagree": 1}, "on_each_pair's_order": {"agree": 1, "disagree": 0}}, "rev-vdW-DF2 against r²SCAN+rVV10": {"on_each_member's_sign": {"agree": 2, "disagree": 0}, "on_each_pair's_order": {"agree": 1, "disagree": 0}, "mean_difference": 0.33, "mean_absolute_difference_as_percent_of_the_mean_size": 17.1, "mean_absolute_difference_in_changes_between_members_as_percent_of_their_mean_size": 13.3}, "RPBE against r²SCAN+rVV10": {"on_each_member's_sign": {"agree": 1, "disagree": 1}, "on_each_pair's_order": {"agree": 1, "disagree": 0}, "mean_difference": 1.23, "mean_absolute_difference_as_percent_of_the_mean_size": 63.6, "mean_absolute_difference_in_changes_between_members_as_percent_of_their_mean_size": 12.4}}}, {"quantity": "the reaction energy, in eV", "methods_and_checks": ["Plane-wave PAW DFT on slabs in the DFT code, with no zero-point terms. A learned potential proposed the structures, r²SCAN+rVV10 converged them, and any other method is a single point on those. This sort of step missed our check against measurements. Against 10 barriers from the gas to the dissociation of H₂, CH₄ and NH₃ on elemental metals, derived from experiments, r²SCAN+rVV10 was off by 0.34 eV on average (55% of their mean size), and too low in 9. Of 24 differences over 0.3 eV between those cases, r²SCAN+rVV10 had the right sign in 24, and was off by 0.26 eV (35%) on average. Most of the references are for a rigid face, where ours relaxes. That of H₂ on Ru is on the way in from the gas, where ours is a later saddle. No precursor was checked. RPBE has no dispersion term, so can put a state that dispersion binds, as it does a large adsorbed molecule, far too high. The methods' agreement is therefore also counted without it."], "members": [{"member": "Cl", "note": "Its own record lists a doubt.", "r²SCAN+rVV10": -3.55, "rev-vdW-DF2": -3.25, "RPBE": -1.78}, {"member": "H", "r²SCAN+rVV10": -3.52, "rev-vdW-DF2": -2.99, "RPBE": -2.38}], "agreement": {"margin": 0.03, "all methods but RPBE": {"on_each_member's_sign": {"agree": 2, "disagree": 0}, "on_each_pair's_order": {"agree": 0, "disagree": 0, "too_close_to_tell": 1}}, "all methods": {"on_each_member's_sign": {"agree": 2, "disagree": 0}, "on_each_pair's_order": {"agree": 0, "disagree": 1}}, "rev-vdW-DF2 against r²SCAN+rVV10": {"on_each_member's_sign": {"agree": 2, "disagree": 0}, "on_each_pair's_order": {"agree": 0, "disagree": 0, "too_close_to_tell": 1}, "mean_difference": 0.415, "mean_absolute_difference_as_percent_of_the_mean_size": 11.7, "mean_absolute_difference_in_changes_between_members_as_percent_of_their_mean_size": null}, "RPBE against r²SCAN+rVV10": {"on_each_member's_sign": {"agree": 2, "disagree": 0}, "on_each_pair's_order": {"agree": 0, "disagree": 0, "too_close_to_tell": 1}, "mean_difference": 1.46, "mean_absolute_difference_as_percent_of_the_mean_size": 41.2, "mean_absolute_difference_in_changes_between_members_as_percent_of_their_mean_size": null}}}]}